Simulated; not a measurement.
{"material": "amorphous SiO₂/largely crystalline HfO₂ with an oxide layer of 75% Ta and 25% Ga", "family": "dipole layers between amorphous silica and largely crystalline hafnia", "design": {"dopant": "Ga", "codopant": "Ta", "share": 75}, "added_cations_1e14_per_cm2": {"Ga": 1.81, "Ta": 5.44}, "method": "Learned potentials made this structure. NEP89 quenched the two films, and PET-MAD relaxed them, and then, with every mass set to 25 u, melted the middle of the stack at 5000 K, held it at 3200 K for 4.5 ps, cooled it to 1400 K in 9 ps and then to 100 K, and relaxed it. r²SCAN at 500 eV (PAW, Γ point, dipole correction) then relaxed it for up to 12 steps, towards 0.12 eV/Å. Atoms tagged 0 stayed where the potentials put them, and those tagged 2 moved as one body. The undoped stacks' and crystalline oxides' values were calculated beforehand in the DFT code, with the same PAW files. A threshold shift is the vacuum step of a blank, which is the same stack with a layer of HfO₂, less this stack's.", "check_against_measurements": "This method missed its check: for six elements, differences between mean shifts were 0.32 V off, where 0.25 was allowed and predicting no change gives 0.44. That supports a large change's direction, and not its size. The other quantities are unchecked. No measured shift was compared for Ga.", "limits": "There is no silicon channel, gate metal or fixed charge, and the layer was put at the interface by hand. The potentials have no explicit long-range electrostatics. PET-MAD's energies favour large dipoles more than r²SCAN's do, so it probably exaggerates differences between layers. The slab's free faces can set its gap. The melt's height is fixed by an assumed volume for each oxide, which the added thickness mostly repeats.", "note": "This is one small glass. Its step scatters from glass to glass by 0.6 to 1.2 V, depending on the layer, so only the mean of many is a prediction. A state's shares are as the DFT code divides it among the atoms, and another division would give other shares.", "zero_of_the_shifts": "The blank only adds HfO₂ to HfO₂, which should shift nothing, yet its vacuum step lies 0.26 ± 0.05 V from that of the stack with no layer, for an unknown cause. So the zero of these shifts is unsure by about that much, and those from the blank were mostly more negative than the measured ones. This layer's mean shift is negative from the blank and positive from the stack with no layer, so the calculation doesn't show which way it moves a threshold.", "threshold_shift_of_all_cells_V": {"mean": -0.124, "standard_error": 0.075, "cells": 127, "mean_from_the_stack_with_no_layer": 0.145}, "r2SCAN": {"vacuum_step_hafnia_less_silica_eV": -0.268, "slab_gap_eV": 3.049, "highest_filled_state_shares": {"O": 0.93, "Si": 0.0, "Hf": 0.06, "Ta": 0.0, "Ga": 0.0}, "lowest_empty_state_shares": {"O": 0.35, "Si": 0.02, "Hf": 0.04, "Ta": 0.59, "Ga": 0.0}, "threshold_shift_V": -1.128, "largest_force_left_eV_per_angstrom": 0.822, "dopants": {"Ga": {"effective_coordination_number": 4.32, "oxygen_bond_angstrom": 1.875, "share_of_its_oxygens_on_Si": 0.0, "share_of_its_oxygens_on_Hf": 1.0}, "Ta": {"effective_coordination_number": 4.92, "oxygen_bond_angstrom": 1.936, "share_of_its_oxygens_on_Si": 0.28, "share_of_its_oxygens_on_Hf": 0.68}}, "Si_O_Si_bridges": 44, "oxygens_on_one_Si": 8, "O_O_bonds": 0}, "structure_from_the_learned_potentials": {"cell_angstrom": [10.5, 10.5, 30.0], "elements": "O O Si O Si O O O O O Si Si O O O O O O O Si O O Si O O O O O Si O O O O Si O Si O Si O O Si O O O Si O O O Si O Si Si Si Si Si O O O O O O O O O Si Si Si Si O Si O Si O O O Hf O O O O O O O Hf Hf O O O O O Hf Hf O O O O O O Hf Hf O O Hf O Hf O O Hf Hf O Hf Hf O O Hf O Hf O O Hf O O O O O O Hf O Hf O O Hf O O O Hf O Hf Hf O O Hf Hf O O Ta Ga Ta O O Ta Ga O O O Ta O O O O O O O O O Ta O Ta O O", "tags": "11101100100001111100010011001010101110101001101101000000001100000111111121221212111222211121221111211111122112211222122221212222112211121122211211111111111111111111111111", "positions_angstrom": [[1.656, 10.367, 15.206], [10.246, 4.667, 9.779], [2.289, 0.438, 9.707], [2.556, 7.418, 8.944], [1.69, 2.149, 12.236], [8.257, 1.631, 13.739], [2.048, 0.667, 8.117], [3.734, 3.728, 6.183], [1.576, 9.54, 10.1], [0.396, 8.59, 7.899], [4.088, 7.032, 8.593], [5.14, 9.681, 7.064], [4.251, 5.845, 7.506], [2.64, 1.324, 13.295], [4.888, 10.491, 12.297], [8.661, 5.2, 18.685], [0.156, 7.346, 10.108], [0.847, 5.663, 11.933], [7.866, 5.01, 7.794], [4.957, 4.532, 6.868], [5.914, 10.472, 8.266], [8.259, 10.475, 9.485], [1.022, 4.642, 8.757], [4.654, 8.32, 7.803], [6.294, 1.422, 10.539], [6.103, 9.29, 10.409], [7.579, 8.41, 8.095], [7.849, 2.363, 8.533], [9.033, 2.456, 12.56], [9.134, 9.117, 6.022], [0.15, 2.346, 12.741], [1.551, 3.405, 7.845], [7.218, 4.198, 10.177], [1.189, 8.236, 9.247], [6.854, 9.648, 13.762], [10.206, 5.972, 10.806], [5.169, 7.854, 12.427], [7.139, 3.821, 8.613], [3.533, 5.891, 11.981], [9.204, 5.132, 5.651], [2.275, 5.024, 11.464], [6.347, 9.361, 5.989], [3.873, 10.435, 6.391], [2.258, 4.914, 9.82], [5.392, 9.23, 13.196], [7.524, 7.031, 5.908], [6.2, 5.563, 12.048], [1.667, 1.527, 10.73], [2.306, 0.413, 6.533], [3.88, 0.377, 9.95], [7.704, 5.474, 6.246], [7.001, 9.549, 9.089], [0.225, 5.644, 6.039], [2.143, 3.384, 6.303], [7.676, 8.526, 6.469], [5.615, 3.677, 8.084], [6.231, 4.824, 5.839], [2.024, 1.841, 5.8], [4.932, 6.715, 9.95], [8.822, 1.902, 11.065], [0.423, 7.21, 5.583], [0.58, 5.734, 7.632], [1.295, 9.807, 5.867], [1.266, 4.502, 5.474], [0.193, 8.676, 6.307], [4.978, 6.508, 11.57], [7.598, 4.939, 11.554], [7.811, 1.474, 9.909], [8.693, 6.128, 11.328], [0.324, 0.715, 15.677], [2.416, 3.582, 12.146], [5.26, 0.186, 10.743], [9.136, 6.856, 22.691], [3.165, 2.212, 15.964], [7.386, 9.609, 24.465], [5.639, 8.32, 24.085], [3.89, 0.165, 20.955], [2.14, 4.336, 22.501], [5.798, 5.847, 19.096], [3.89, 1.926, 24.524], [9.182, 2.524, 18.851], [0.556, 2.947, 20.543], [5.478, 8.359, 18.466], [9.142, 3.077, 24.089], [0.388, 0.492, 22.991], [5.644, 4.328, 22.505], [0.392, 1.926, 24.518], [2.346, 8.287, 18.704], [0.352, 8.293, 20.558], [1.626, 3.06, 18.178], [9.137, 8.321, 24.084], [9.112, 9.209, 20.423], [3.883, 9.61, 24.459], [7.387, 7.168, 24.512], [2.368, 5.559, 18.775], [2.487, 4.888, 15.423], [3.909, 5.43, 20.828], [7.43, 0.233, 20.752], [7.388, 5.737, 22.985], [7.364, 1.526, 19.064], [3.841, 3.011, 20.08], [7.515, 4.207, 16.131], [5.597, 9.392, 20.346], [2.308, 0.365, 18.997], [2.088, 9.242, 20.48], [3.885, 7.17, 24.511], [3.888, 4.365, 24.457], [2.094, 4.371, 20.28], [0.385, 1.529, 19.169], [0.384, 9.611, 24.456], [3.886, 5.739, 22.985], [5.863, 3.079, 16.365], [7.524, 5.406, 20.912], [7.392, 1.924, 24.526], [3.888, 0.492, 22.997], [0.39, 4.367, 24.453], [1.994, 9.573, 17.303], [5.642, 9.579, 22.506], [2.139, 6.858, 22.687], [5.642, 3.074, 24.092], [2.141, 1.606, 22.703], [0.265, 0.272, 20.748], [5.638, 6.852, 22.695], [3.922, 8.154, 20.603], [2.135, 9.582, 22.501], [9.14, 4.331, 22.502], [2.141, 3.078, 24.087], [5.641, 1.603, 22.71], [5.196, 8.518, 16.467], [6.056, 3.008, 18.443], [9.139, 1.607, 22.705], [7.39, 0.489, 22.998], [0.309, 5.379, 20.84], [8.703, 7.797, 18.765], [7.247, 8.196, 20.688], [2.137, 8.322, 24.081], [5.618, 6.945, 15.286], [3.884, 6.801, 19.024], [0.387, 5.741, 22.979], [7.392, 4.365, 24.46], [9.132, 9.582, 22.505], [5.665, 4.155, 20.262], [9.221, 4.073, 20.423], [0.388, 7.171, 24.507], [7.342, 2.932, 20.57], [1.621, 3.506, 16.363], [7.372, 6.695, 19.586], [4.326, 5.559, 15.637], [8.346, 3.934, 12.596], [9.385, 10.473, 15.46], [3.575, 0.719, 14.87], [3.916, 1.306, 19.503], [8.581, 7.019, 16.312], [4.641, 4.603, 17.158], [8.932, 10.283, 18.579], [7.45, 0.494, 15.057], [7.206, 9.396, 16.344], [0.017, 4.631, 16.441], [5.483, 1.282, 14.984], [0.245, 8.584, 16.871], [0.591, 0.644, 17.28], [5.18, 4.155, 14.75], [3.711, 7.186, 16.863], [7.334, 1.542, 16.667], [3.81, 10.136, 16.638], [8.829, 5.257, 16.845], [0.496, 2.292, 15.358], [8.945, 8.792, 17.175], [4.379, 9.341, 14.474], [5.501, 0.503, 18.98]]}, "structure_after_r2SCAN": {"cell_angstrom": [10.5, 10.5, 30.0], "elements": "O O Si O Si O O O O O Si Si O O O O O O O Si O O Si O O O O O Si O O O O Si O Si O Si O O Si O O O Si O O O Si O Si Si Si Si Si O O O O O O O O O Si Si Si Si O Si O Si O O O Hf O O O O O O O Hf Hf O O O O O Hf Hf O O O O O O Hf Hf O O Hf O Hf O O Hf Hf O Hf Hf O O Hf O Hf O O Hf O O O O O O Hf O Hf O O Hf O O O Hf O Hf Hf O O Hf Hf O O Ta Ga Ta O O Ta Ga O O O Ta O O O O O O O O O Ta O Ta O O", "tags": "11101100100001111100010011001010101110101001101101000000001100000111111121221212111222211121221111211111122112211222122221212222112211121122211211111111111111111111111111", "positions_angstrom": [[1.392, 10.072, 15.034], [10.236, 4.663, 9.766], [2.251, 0.454, 9.722], [2.556, 7.418, 8.944], [1.552, 2.103, 12.307], [8.007, 1.612, 13.723], [2.048, 0.667, 8.117], [3.734, 3.728, 6.183], [1.573, 9.536, 10.098], [0.396, 8.59, 7.899], [4.088, 7.032, 8.593], [5.14, 9.681, 7.064], [4.251, 5.845, 7.506], [2.458, 1.291, 13.392], [4.745, 10.509, 12.216], [8.109, 4.631, 18.549], [0.149, 7.338, 10.092], [0.825, 5.67, 11.925], [7.866, 5.01, 7.794], [4.957, 4.532, 6.868], [5.914, 10.472, 8.266], [8.252, 10.479, 9.484], [1.022, 4.642, 8.757], [4.654, 8.32, 7.803], [6.265, 1.425, 10.51], [6.077, 9.301, 10.39], [7.579, 8.41, 8.095], [7.849, 2.363, 8.533], [8.898, 2.421, 12.616], [9.134, 9.117, 6.022], [0.014, 2.298, 12.836], [1.551, 3.405, 7.845], [7.196, 4.218, 10.173], [1.189, 8.236, 9.247], [6.659, 9.571, 13.667], [10.191, 5.97, 10.795], [4.969, 7.877, 12.335], [7.139, 3.821, 8.613], [3.519, 5.783, 12.011], [9.204, 5.132, 5.651], [2.227, 4.968, 11.477], [6.347, 9.361, 5.989], [3.873, 10.435, 6.391], [2.246, 4.897, 9.83], [5.172, 9.243, 13.128], [7.524, 7.031, 5.908], [6.186, 5.61, 12.055], [1.592, 1.486, 10.784], [2.306, 0.413, 6.533], [3.853, 0.424, 9.879], [7.704, 5.474, 6.246], [7.001, 9.549, 9.089], [0.225, 5.644, 6.039], [2.143, 3.384, 6.303], [7.676, 8.526, 6.469], [5.615, 3.677, 8.084], [6.231, 4.824, 5.839], [2.024, 1.841, 5.8], [4.903, 6.665, 9.943], [8.765, 1.9, 11.097], [0.423, 7.21, 5.583], [0.58, 5.734, 7.632], [1.295, 9.807, 5.867], [1.266, 4.502, 5.474], [0.193, 8.676, 6.307], [4.919, 6.484, 11.564], [7.568, 4.952, 11.56], [7.792, 1.475, 9.912], [8.681, 6.119, 11.32], [0.127, 0.417, 15.653], [2.286, 3.531, 12.164], [5.214, 0.201, 10.696], [8.619, 6.083, 22.535], [3.077, 2.077, 16.186], [6.87, 8.835, 24.309], [5.122, 7.546, 23.929], [3.428, -0.596, 20.812], [1.624, 3.563, 22.345], [5.251, 5.269, 19.168], [3.373, 1.153, 24.368], [8.67, 1.87, 18.776], [-0.016, 2.15, 20.546], [5.012, 7.7, 18.228], [8.626, 2.304, 23.933], [-0.129, -0.281, 22.834], [5.127, 3.554, 22.348], [-0.125, 1.153, 24.362], [1.682, 7.4, 18.538], [-0.199, 7.504, 20.439], [1.134, 2.316, 18.333], [8.62, 7.547, 23.927], [8.631, 8.52, 20.277], [3.367, 8.837, 24.303], [6.871, 6.395, 24.356], [2.082, 4.542, 18.224], [2.133, 4.598, 15.426], [3.242, 4.703, 20.593], [6.931, -0.474, 20.542], [6.871, 4.964, 22.829], [6.806, 0.946, 18.917], [3.33, 2.226, 20.006], [7.138, 3.737, 15.95], [5.111, 8.68, 20.185], [1.834, -0.536, 18.897], [1.557, 8.418, 20.329], [3.368, 6.397, 24.355], [3.371, 3.592, 24.301], [1.548, 3.532, 20.072], [-0.145, 0.774, 19.061], [-0.133, 8.838, 24.3], [3.37, 4.966, 22.829], [5.374, 2.758, 16.279], [7.047, 4.678, 20.782], [6.875, 1.151, 24.37], [3.372, -0.281, 22.841], [-0.127, 3.594, 24.296], [1.619, 8.753, 17.094], [5.125, 8.805, 22.35], [1.622, 6.085, 22.531], [5.126, 2.301, 23.936], [1.624, 0.833, 22.547], [-0.198, -0.519, 20.639], [5.121, 6.079, 22.539], [3.447, 7.405, 20.3], [1.619, 8.809, 22.345], [8.624, 3.558, 22.346], [1.624, 2.305, 23.931], [5.124, 0.83, 22.554], [4.802, 8.288, 16.321], [5.436, 2.508, 18.296], [8.622, 0.833, 22.549], [6.873, -0.284, 22.842], [-0.157, 4.628, 20.569], [8.179, 7.24, 18.57], [6.761, 7.486, 20.553], [1.62, 7.549, 23.924], [5.168, 6.792, 15.054], [3.409, 6.132, 18.655], [-0.13, 4.968, 22.823], [6.876, 3.591, 24.304], [8.615, 8.808, 22.348], [5.076, 3.493, 20.158], [8.722, 3.358, 20.283], [-0.128, 6.398, 24.351], [6.744, 2.238, 20.42], [1.39, 3.35, 16.671], [6.914, 5.995, 19.476], [3.955, 5.329, 15.312], [8.272, 3.93, 12.61], [9.129, 10.346, 15.287], [3.242, 0.556, 15.0], [3.361, 0.537, 19.35], [8.082, 6.516, 16.15], [4.455, 4.681, 16.944], [8.636, 9.68, 18.456], [7.274, 0.342, 14.991], [6.886, 9.085, 16.215], [-0.326, 4.271, 16.533], [5.176, 1.084, 14.966], [-0.219, 8.048, 16.536], [0.294, -0.012, 17.195], [4.757, 3.873, 14.563], [3.079, 7.128, 16.492], [6.944, 1.198, 16.657], [3.377, 9.826, 16.62], [8.408, 4.781, 16.73], [0.429, 2.003, 15.584], [8.516, 8.254, 17.013], [4.133, 9.292, 14.375], [5.009, -0.16, 18.824]]}, "run_times": ["melt and quench of 2 cells with the learned potential PET-MAD, 64 runs (170 atoms): 2,412 to 5,219 s each on 4 vCPUs (AMD EPYC, Intel Xeon).", "r²SCAN relaxation, 128 runs (170 atoms): 120 to 754 s each on 16 vCPUs (AMD EPYC, Intel Xeon).", "HSE06 single point, 4 runs (170 atoms): 473 to 785 s each on 16 vCPUs (AMD EPYC, Intel Xeon)."]}